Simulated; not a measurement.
{"formula": "Ta2FeIr9", "space_group": "P4/mmm", "property": "electric field gradients and quadrupole couplings", "method": {"name": "r²SCAN", "program": "dft", "known_error": "These runs use the DFT code's usual PAW data, as the ground state did."}, "notes": ["The gradients are for atoms at rest. Vzz is the tensor's principal value of largest size. A coupling is the size of eQVzz/h, for the isotope's tabulated quadrupole moment Q (Stone, IAEA, INDC(NDS)-0833, 2021). A site's number counts its element's sites in the structure's order.", "Spin–orbit coupling is left out, which can move the gradients at and beside Ta and Ir. In our tests it moved some heavy elements' by next to nothing, and Bi's in Bi₂Se₃ by over half.", "The gradients are those of the magnetic state, whose order, uneven filling of the orbitals or slight distortion can give a site a gradient or an asymmetry that the structure's symmetry forbids. Where it makes a site's atoms differ, the largest is given. An NQR line leaves out the hyperfine field of that order, which would split it.", "The remaining notes are on the crystal's structure and ground state.", "r²SCAN puts the magnetic metals Cr, Fe and Co too low in energy beside many of their compounds, so one that has been made can seem unstable, most of all where that element is among its competing phases.", "r²SCAN can give a metal moments that are too large, or that the real one lacks, and can choose the wrong order."], "caution": "Some of these results are doubtful; see the notes after them.", "values": {"sites": {"Ta": {"Vzz_1e21_V_per_m2": -1.44, "asymmetry": 0.0, "isotope": "181Ta", "quadrupole_coupling_size_MHz": 111, "highest_NQR_line_MHz": 23.7}, "Fe": {"Vzz_1e21_V_per_m2": 0.68, "asymmetry": 0.0}, "Ir1": {"Vzz_1e21_V_per_m2": -4.9, "asymmetry": 0.0, "Vzz_axis": "along c", "isotope": "191Ir", "quadrupole_coupling_size_MHz": 96.6, "highest_NQR_line_MHz": 48.3}, "Ir2": {"Vzz_1e21_V_per_m2": -1.63, "asymmetry": 0.49, "Vzz_axis": "at right angles to c", "isotope": "191Ir", "quadrupole_coupling_size_MHz": 32.2, "highest_NQR_line_MHz": 16.7}, "Ir3": {"Vzz_1e21_V_per_m2": -2.73, "asymmetry": 0.0, "Vzz_axis": "along c", "isotope": "191Ir", "quadrupole_coupling_size_MHz": 53.9, "highest_NQR_line_MHz": 26.9}, "Ir4": {"Vzz_1e21_V_per_m2": -3.2, "asymmetry": 0.84, "Vzz_axis": "at right angles to c", "isotope": "191Ir", "quadrupole_coupling_size_MHz": 63.2, "highest_NQR_line_MHz": 35.1}}}, "structure": {"cell": {"a": 3.879, "c": 11.577}, "sites": [["Ta", "2g", 0, 0, 0.3285], ["Fe", "1a", 0, 0, 0], ["Ir", "1c", 0.5, 0.5, 0], ["Ir", "2e", 0, 0.5, 0.5], ["Ir", "2h", 0.5, 0.5, 0.3325], ["Ir", "4i", 0, 0.5, 0.1639]], "relaxed_in": "r²SCAN", "starting_structure": "a calculated one from the Alexandria database"}, "ground_state": {"method": "r²SCAN", "program": "dft", "energy_above_hull_meV_per_atom": 14, "magnetic_order": "antiferromagnetic", "kind_of_order_is_decided_in_this_method": false}, "notes_on_the_results": {"notes": ["At Ir1, a coarser mesh of k-points changes the gradient by 15%.", "At Ir2, a coarser mesh of k-points changes the gradient by 13%.", "At Ir4, a coarser mesh of k-points changes the gradient by 9%.", "By Löwdin's projections in the DFT code, Ir1's d orbitals hold 7.95 electrons, and dxy + dx²−y² − (dxz + dyz)/2 − dz² is +0.05, with z along the axis of Vzz; Ir3's d orbitals hold 7.90 electrons, and dxy + dx²−y² − (dxz + dyz)/2 − dz² is +0.03, with z along the axis of Vzz; Ir4's d orbitals hold 7.93 electrons, and dxy + dx²−y² − (dxz + dyz)/2 − dz² is +0.05, with z along the axis of Vzz. These counts move charge from anions to cations, so they compare only between sites with like neighbours, and to about 0.03 electron. A positive imbalance makes Vzz more positive, but uneven p orbitals, which aren't counted, often outweigh it.", "The gradient at Ir1, Ir2, Ir3 and Ir4 is less sure than the known error says.", "At Ta and Fe, a coarser mesh of k-points may change the gradient by up to a quarter, or by 0.04 × 10²¹ V/m² where it is small.", "Where the asymmetry is near 1, Vzz's sign and axis say little.", "The remaining notes are on the crystal's structure and ground state.", "The magnetic order is undecided, since the lowest states are too close to rank with confidence."]}, "run_times": {"this_property": ["r²SCAN single point with electric field gradients (24 atoms, 512 k-points, spin-polarised): 3.2 min on 16 vCPUs (Intel Xeon).", "r²SCAN single point with electric field gradients on a coarser k-mesh as a check (24 atoms, 324 k-points, spin-polarised): 1.7 min on 16 vCPUs (Intel Xeon).", "r²SCAN single point (24 atoms, 324 k-points, spin-polarised): 57 s on 16 vCPUs (AMD EPYC).", "Together these used 93 vCPU-minutes."]}}